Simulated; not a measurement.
{"formula": "CaMgSnAs2", "space_group": "Cmc2_1", "property": "Mössbauer parameters", "of": {"nucleus": "119Sn"}, "method": {"name": "r²SCAN+rVV10", "program": "dft", "known_error": "In our tests its isomer shifts missed 27 measured ones by 0.12 mm/s on average, and its splittings were typically a quarter off, and too large for tin(II)."}, "notes": ["The parameters are for atoms at rest. Velocities are for the γ ray of 23.87 keV. The splitting has the sign of eQVzz, for the excited level's tabulated quadrupole moment Q of −132 mb (Stone, IAEA, INDC(NDS)-0833, 2021).", "The isomer shift is against CaSnO₃ or SnO₂, from the density at the nucleus by a straight line that is fitted to the measured shifts of 27 sites. How well it ranks similar crystals hasn't been tested.", "Spin–orbit coupling is left out, which can move the gradients at and beside Sn. In our tests it moved some heavy elements' by next to nothing, and Bi's in Bi₂Se₃ by over half."], "caution": "The crystal's structure or ground state is in some doubt; see the notes after the results.", "values": {"sites": {"Sn": {"isomer_shift_mm_per_s": 2.73, "quadrupole_splitting_mm_per_s": 1.26, "Vzz_1e21_V_per_m2": -15.1, "asymmetry": 0.2, "Vzz_axis": "at 51° to its shortest bond (to As)"}}}, "structure": {"cell": {"a": 4.16, "b": 14.553, "c": 8.519}, "sites": [["Ca", "4a", 0, 0.1733, 0], ["Mg", "4a", 0, 0.4027, 0.18], ["Sn", "4a", 0, 0.09, 0.3652], ["As", "4a", 0, 0.2018, 0.6296], ["As", "4a", 0, 0.4749, 0.4593]], "relaxed_in": "r²SCAN+rVV10", "starting_structure": "a calculated one from the Open Quantum Materials Database"}, "ground_state": {"method": "r²SCAN+rVV10", "program": "dft", "energy_above_hull_meV_per_atom": 89, "magnetic_order": "none"}, "notes_on_the_results": {"notes": ["By Löwdin's projections, Sn's valence shell holds 1.67 s and 2.25 p electrons, of which the p orbital along the axis of Vzz holds 0.92 electrons, and the two across it 0.67 each on average. These counts move charge from anions to cations, so they compare only between sites with like neighbours, and to about 0.03 electron. In our tests such counts followed large changes of a gradient, but not always those of about 10%. In a few test crystals an s electron was worth about +3.6 mm/s of shift, and a p electron −0.4.", "The remaining notes are on the crystal's structure and ground state.", "At its size, the gap in r²SCAN+rVV10 is typically 20 to 40% too narrow, by our tests, and can be under half the real one."]}, "run_times": {"this_property": ["r²SCAN+rVV10 single point with electric field gradients (10 atoms, 162 k-points): 30 s on 4 vCPUs (AMD EPYC).", "r²SCAN+rVV10 single point (10 atoms, 162 k-points): 35 s on 4 vCPUs (AMD EPYC).", "Together these used 4.3 vCPU-minutes."]}}